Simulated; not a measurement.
{"formula": "RbCeCuCl6", "space_group": "P-1", "property": "band gap", "method": {"name": "HSE06, without phonons or spin–orbit coupling", "program": "dft", "known_error": "In our tests on 44 magnetic insulators of 3d metals, HSE06 missed the measured gap, mostly an edge of absorption, by 0.7 eV on average, and was usually too wide."}, "notes": ["Coordinates of k are in the reciprocal axes of the conventional cell.", "The remaining notes are on the crystal's structure and ground state.", "r²SCAN leaves the 4f electron of trivalent Ce at the Fermi level, which can make an insulator a metal. A partly filled 4f shell has several states in r²SCAN, and a calculation can end in one that is up to 0.1 eV per atom above the lowest. r²SCAN binds monovalent Cu in halides too weakly against divalent Cu and the metal, by 0.3 to 0.5 eV for each Cu atom in our tests against measurement. So it makes the real CuCl, CuBr and CuI unstable, and halides with less Cu too stable.", "Without a U, r²SCAN+rVV10 can turn an insulating oxide or halide with moments into a metal.", "r²SCAN+rVV10 can give a metal moments that are too large, or that the real one lacks, and can choose the wrong order."], "structure": {"cell": {"a": 6.544, "b": 6.55, "c": 14.418, "alpha": 92.3, "beta": 93.02, "gamma": 115.34}, "sites": [["Rb", "1a", 0, 0, 0], ["Rb", "1b", 0, 0, 0.5], ["Ce", "2i", 0.3486, 0.6595, 0.2506], ["Cu", "2i", 0.295, 0.6736, 0.7596], ["Cl", "2i", 0.0032, 0.6056, 0.1304], ["Cl", "2i", 0.0098, 0.3251, 0.3346], ["Cl", "2i", 0.3231, 0.4131, 0.6496], ["Cl", "2i", 0.3434, 0.0062, 0.8454], ["Cl", "2i", 0.3954, 0.9885, 0.3722], ["Cl", "2i", 0.4169, 0.3441, 0.1415]], "relaxed_in": "r²SCAN+rVV10", "starting_structure": "a calculated one from the Alexandria database"}, "values": {"band_gap_eV": 1.32, "gap_type": "direct", "valence_top_at": "zone-boundary point k = (0.5, −0.5, 0)", "conduction_bottom_at": "zone-boundary point k = (0.5, −0.5, 0)", "least_direct_gap_eV": 1.32, "sizes_of_the_largest_moments_within_atomic_spheres_μB": {"Ce": 0.97, "Cu": 0.69}}, "ground_state": {"method": "r²SCAN+rVV10", "program": "dft", "energy_above_hull_meV_per_atom": 83, "band_gap_eV": 0.0, "magnetic_order": "ferrimagnetic", "kind_of_order_is_decided_in_this_method": false}, "notes_on_the_results": {"notes": ["Both edges belong to the spin of the positive moments.", "The valence bands are as high at the zone-boundary point k = (0.5, 0, 0), to within 0.01 eV.", "The structure was relaxed as a metal's, since r²SCAN+rVV10 leaves it no gap.", "The remaining notes are on the crystal's structure and ground state.", "The crystal's relaxation began in space group P-31c with 18 atoms in the primitive cell, and didn't keep that symmetry.", "The ground state's Fermi level lies less than 0.1 eV above a gap of about 0.9 eV, with 2 electrons between them for every 18 atoms, and less than 0.1 eV below a gap of about 0.9 eV, with 2 holes between them for every 18 atoms."]}, "run_times": {"this_property": ["HSE06 single point with band energies, with its SCF unconverged, 2 runs (18 atoms, 24 k-points, bands at 5 k-points, spin-polarised): 2.8 to 5.1 min each on 32 vCPUs (Intel Xeon).", "PBEsol+U single point, 2 runs (18 atoms, 6 k-points, spin-polarised): 34 s to 5.6 min each on 4 vCPUs (Intel Xeon).", "PBEsol+U search for the lowest filling of the orbitals (18 atoms, 6 k-points, spin-polarised, light settings): 3.8 min on 4 vCPUs (Intel Xeon).", "HSE06 single point with band energies, 2 runs (18 atoms, 24 k-points, spin-polarised): 13 min (bands at 7 k-points) and 15 min (bands at 5 k-points) on 32 vCPUs (Intel Xeon).", "Together these used 20 vCPU-hours."]}}